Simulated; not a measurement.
{"property": "formation energy and charge levels of a defect in a 2D semiconductor or insulator", "host": "monolayer MoTe₂ (2H)", "formula": "MoTe2", "defect": "a vacancy on a site of Mo", "symbol": "v_Mo", "series": ["Atoms on a site of Mo, in monolayer MoTe₂, with what is put in changing", "Monolayers with a vacancy on the site of a cation, with the host changing"], "method": "Plane-wave PAW DFT in our DFT code, on a free-standing monolayer that repeats only in its plane, with no symmetry and no vibrations. r²SCAN+rVV10 made 97 rough relaxations in a cell of 36 sites at one k-point, from different sites, remade bonds, random moves and net spins, and from the lowest neutral shapes among 120 relaxations in the learned potential PET-MAD and in another. r²SCAN+rVV10 relaxed the lowest few at each charge in the main cell of 108 sites at Γ, and HSE06, which has no dispersion here, relaxed the lowest few of those, and each charge's shape at the next. r²SCAN+rVV10 also tried HSE06's lowest. rev-vdW-DF2 relaxed only r²SCAN+rVV10's lowest, or failing that HSE06's. Each of these three functionals has its own lattice, which is held. Forces were brought under 0.025 eV/Å. The charges from −2 to +2 were tried. The screened hybrid is a single point on HSE06's structure. It is r²SCAN with a share of exact exchange that follows the sheet's calculated screening, from 5% at short range to 100% at long range. Spin–orbit coupling is only in the values that name it, which are single points with any moment along the normal. Each listed charge's lowest state in the main cell was tested by our DFT code's search for lower electronic states. A charged cell is corrected to a lone defect by our own form of the dielectric-slab correction (after Komsa and others, Phys. Rev. X 4, 031044), with r²SCAN+rVV10's static polarisabilities and the far atoms' potentials.", "lab_check_and_known_error": "This kind missed its lab check for levels, sites and ionisation energies, and passed it for the type of doping. The levels were measured by tunnelling in Mo and W dichalcogenides on substrates, while these sheets are free, and are themselves uncertain by 0.1 to 0.35 eV. With spin–orbit shifts added, HSE06's one-electron levels missed 21 measured depths by 0.30 eV on average (14% of the gap, against a mark of 10%), mostly by being shallower, and ordered 87% of clearly different pairs rightly. Its charge transition levels missed 12 by 0.29 eV (15%), the screened hybrid's by 0.27 (14%), and both ordered only 55% rightly. HSE06 had the measured type of doping in 24 of 26 cases, and the site, shape or spin in 10 of 14, some of them measured on thicker crystals, and two hosts' ionisation energies missed by 3% on average. Before doubtful measurements were set aside those were 25 of 29, 10 of 15 and, for three hosts, 6%. No formation energy was checked against a measurement. In r²SCAN+rVV10, and mostly in Mo and W dichalcogenides, a cell about twice as large moved formation energies and levels by 0.02 eV on average (under 1% of the mean energy or gap), though a shallow carrier's can move by 0.2. In that functional VASP repeated 49 formation energies to 0.02 eV on average (0.7% of their mean size), and 99 levels to under 0.01 eV (0.3% of the gap). In 59 cases from across this kind, a search with three times the starts found an HSE06 state that was over 0.1 eV lower (4% of a typical gap) at 10 of 195 charges, by up to 0.85 eV, though at none in a Mo or W dichalcogenide.", "definitions": "A defect counts as named while its guests stay near their sites and no other atom leaves its own by most of a bond. Other defects of the same atoms, such as swaps, weren't searched in full. Charge transition levels are thermodynamic, between the lowest shapes and spins found at each charge, and include the weakly screened energy of charging a sheet in vacuum. Of the band gaps, only the screened hybrid's and G₀W₀'s have that energy too, so a level just beyond another method's edge (a negative depth) can be inside a free sheet's gap. The screened hybrid's depths can be a few tenths of an eV too large, as its gap is mostly wider than G₀W₀'s and lacks spin–orbit coupling. A substrate or a dielectric would narrow the gap, and make donors and acceptors shallower. A carrier spreads over the cell if its mean weight on the outer half of the atoms is over 60% of that on all. A charge that is only such a carrier isn't counted, and a method that doesn't hold a charge has no value for its levels. A defect that is positive at mid-gap acts as a donor, and one that is negative as an acceptor, while a neutral one may still be a deep trap. There two charges are given where a level lies within 0.1 eV, and a neutral defect's spread carrier counts as given up. The screening length is 2π times the in-plane polarisability. One-electron levels are Kohn–Sham eigenvalues above that method's valence band, aligned by the far atoms with no charge correction. They're among the ten bands on either side of the last filled one, less those that spread over the cell. Without spin or spin–orbit coupling each holds two electrons. HSE06's solid reservoirs have r²SCAN+rVV10's cells, which are scaled to its own minimum unless they hold layers, chains or molecules. In a limit that is rich in one of the host's elements, the monolayer sets the other's, and no further compound is considered. A method in which the monolayer is unstable against its elements has no such limits. Heights count from the bent sheet, and nearest atoms are in Å from the defect's middle, with z along the normal. Moments are Hirshfeld's. A small v is a vacancy.", "notes": ["v_Mo(+1) has another spin within 0.05 eV in HSE06, so its spin is undecided.", "v_Mo(0) is counted, in r²SCAN+rVV10 and the runs that start from it, with a net spin of 4 μB.", "v_Mo(0) has another spin within 0.05 eV in HSE06, so its spin is undecided.", "v_Mo(0) has opposed moments in HSE06, which favours them, so it may be a broken-symmetry stand-in for the true spin state. Its largest moment is 0.8 μB there, and 0.6 in r²SCAN+rVV10.", "v_Mo(-1) has opposed moments in HSE06, which favours them, so it may be a broken-symmetry stand-in for the true spin state. Its largest moment is 0.8 μB there, and 0.7 in r²SCAN+rVV10.", "v_Mo(-2) has another spin within 0.05 eV in HSE06, so its spin is undecided.", "v_Mo(-2) has opposed moments in HSE06, which favours them, so it may be a broken-symmetry stand-in for the true spin state. Its largest moment is 0.8 μB there, and 0.8 in r²SCAN+rVV10.", "In r²SCAN+rVV10 the level to the charge +2 lies well inside the valence band, and isn't listed.", "In the screened hybrid the charge -2 is stable over less than 0.15 eV, which is within the method's error."], "host_values": {"lattice_constants_Å": {"HSE06": [3.512], "r²SCAN+rVV10": [3.54], "rev-vdW-DF2": [3.538]}, "bonds_in_HSE06_Å": {"Mo–Te": [2.7]}, "band_gap_eV": {"HSE06": 1.57, "screened hybrid": 1.9, "r²SCAN+rVV10": 1.17, "rev-vdW-DF2": 1.11, "r²SCAN+rVV10 with spin–orbit coupling": 1.04, "G₀W₀ from r²SCAN, on HSE06's structure": 1.67}, "valence_band_from_the_vacuum_eV": {"HSE06": -5.22, "screened hybrid": -5.4, "r²SCAN+rVV10": -5.08, "rev-vdW-DF2": -5.08, "r²SCAN+rVV10 with spin–orbit coupling": -4.95}, "static_screening_length_in_r²SCAN+rVV10_Å": 67.6, "carriers_trapped_by_the_perfect_sheet": {"about": "In the same cells and methods, the sheet with no defect was searched for a pair of holes or of electrons that traps itself, from joined atoms and broken bonds, and in HSE06 for a single carrier, from a few distortions. A positive depth means that they are lower trapped than in the band, and a negative one that the state is metastable. No barrier to trapping was calculated, and none of this was checked against a measurement.", "states": [{"carriers": "an electron", "structure_in_HSE06": "No bond is made or broken. The largest moment is 0.78 μB, on Mo.", "transition": "(0/-1)", "below_the_conduction_band_eV": {"HSE06": -0.06, "screened hybrid": 0.02}}, {"carriers": "two electrons", "structure_in_HSE06": "No bond is made or broken. The largest moment is 0.80 μB, on Mo.", "transition": "(0/-2)", "below_the_conduction_band_eV": {"HSE06": -0.33, "screened hybrid": -0.24}}]}, "formation_energy_eV_per_formula_unit": {"HSE06": -1.0, "r²SCAN+rVV10": -0.66, "rev-vdW-DF2": -0.53}}, "formation_energy_when_neutral_eV": {"caution": "Some of these results are doubtful; see the notes after them.", "from bcc Mo": {"HSE06": 4.17, "r²SCAN+rVV10": 3.9, "rev-vdW-DF2": 3.82}, "Mo-rich": {"HSE06": 4.17, "r²SCAN+rVV10": 3.9, "rev-vdW-DF2": 3.82}, "Te-rich": {"HSE06": 3.17, "r²SCAN+rVV10": 3.23, "rev-vdW-DF2": 3.29}, "notes_on_the_results": {"caution": ["At the charge 0, r²SCAN+rVV10 has another shape or spin than HSE06, and rev-vdW-DF2 starts from that."]}}, "charge_with_the_Fermi_level_at_mid_gap": {"HSE06": "0 or -1", "screened hybrid": "0 or -1", "r²SCAN+rVV10": "0", "rev-vdW-DF2": "0 or -1"}, "charges_stable_within_the_gap": {"HSE06": [1, 0, -1], "screened hybrid": [1, 0, -1, -2]}, "charge_transition_levels": [{"transition": "(+1/0)", "caution": "Some of these results are doubtful; see the notes after them.", "from_the_vacuum_eV": {"HSE06": -4.95, "screened hybrid": -4.86, "r²SCAN+rVV10": -4.94, "rev-vdW-DF2": -4.91, "r²SCAN+rVV10 with spin–orbit coupling": -4.93}, "above_the_valence_band_eV": {"HSE06": 0.26, "screened hybrid": 0.54, "r²SCAN+rVV10": 0.13, "rev-vdW-DF2": 0.17, "r²SCAN+rVV10 with spin–orbit coupling": 0.02}, "below_the_conduction_band_eV": {"HSE06": 1.31, "screened hybrid": 1.37, "r²SCAN+rVV10": 1.04, "rev-vdW-DF2": 0.94, "r²SCAN+rVV10 with spin–orbit coupling": 1.02}, "notes_on_the_results": {"caution": ["At the charge 0, r²SCAN+rVV10 has another shape or spin than HSE06, and rev-vdW-DF2 starts from that."]}}, {"transition": "(0/-1)", "caution": "Some of these results are doubtful; see the notes after them.", "from_the_vacuum_eV": {"HSE06": -4.44, "screened hybrid": -4.37, "r²SCAN+rVV10": -4.36, "rev-vdW-DF2": -4.51, "r²SCAN+rVV10 with spin–orbit coupling": -4.32}, "above_the_valence_band_eV": {"HSE06": 0.78, "screened hybrid": 1.03, "r²SCAN+rVV10": 0.72, "rev-vdW-DF2": 0.57, "r²SCAN+rVV10 with spin–orbit coupling": 0.62}, "below_the_conduction_band_eV": {"HSE06": 0.79, "screened hybrid": 0.87, "r²SCAN+rVV10": 0.46, "rev-vdW-DF2": 0.54, "r²SCAN+rVV10 with spin–orbit coupling": 0.41}, "notes_on_the_results": {"caution": ["At the charge 0, r²SCAN+rVV10 has another shape or spin than HSE06, and rev-vdW-DF2 starts from that."]}}, {"transition": "(-1/-2)", "from_the_vacuum_eV": {"HSE06": -3.51, "screened hybrid": -3.61, "r²SCAN+rVV10": -3.58, "rev-vdW-DF2": -3.58, "r²SCAN+rVV10 with spin–orbit coupling": -3.58}, "above_the_valence_band_eV": {"HSE06": 1.71, "screened hybrid": 1.78, "r²SCAN+rVV10": 1.49, "rev-vdW-DF2": 1.5, "r²SCAN+rVV10 with spin–orbit coupling": 1.36}, "below_the_conduction_band_eV": {"HSE06": -0.14, "screened hybrid": 0.12, "r²SCAN+rVV10": -0.32, "rev-vdW-DF2": -0.39, "r²SCAN+rVV10 with spin–orbit coupling": -0.33}, "notes_on_the_results": {"caution": ["In HSE06 and the screened hybrid the perfect sheet's own level for trapped electrons is deeper than this one or within 0.2 eV of it, so in this step the defect holds them little better, if at all."]}}], "agreement_of_the_methods": "HSE06, r²SCAN+rVV10 and rev-vdW-DF2 agree on the sign of the formation energy from the elements, and span 0.35 eV, or 8% of the largest. HSE06, screened hybrid, r²SCAN+rVV10 and rev-vdW-DF2 agree on its charge at mid-gap, though a level lies close to there. From the vacuum, the 4 functionals' (+1/0) levels span 0.09 eV, or 6% of HSE06's gap. From the vacuum, the 4 functionals' (0/-1) levels span 0.15 eV, or 10% of HSE06's gap. From the vacuum, the 4 functionals' (-1/-2) levels span 0.10 eV, or 6% of HSE06's gap.", "states": [{"charge": 1, "method": "HSE06", "net_spin_μB": 3, "structure": "A site of Mo is empty, and around it Te–Te is 2.97, 3.02 (×2) and 3.41 (×6) Å, against 3.51 and 3.57 Å in the perfect sheet. Of the host's atoms, these have drawn together: Te–Te from 3.57 to 2.97 Å, Te–Te from 3.57 to 3.02 Å and Te–Te from 3.57 to 3.03 Å.", "largest_moments_μB": ["Mo 0.51", "Mo 0.51", "Mo 0.50", "Mo 0.49", "Mo 0.48", "Mo 0.47", "Mo 0.17"], "one_electron_levels_in_the_gap_eV": {"HSE06": ["0.96: up, empty, 72% on Mo, 28% on Te", "1.03: up, empty, 87% on Te, 13% on Mo", "1.07: up, empty, 87% on Te, 13% on Mo", "1.41 (×2): up, empty, 57% on Mo, 42% on Te", "0.96 (×2): down, empty, 70% on Mo, 30% on Te", "0.99: down, empty, 69% on Mo, 31% on Te", "1.07: down, empty, 87% on Te, 13% on Mo", "1.11: down, empty, 87% on Te, 13% on Mo"], "r²SCAN+rVV10 with spin–orbit coupling": ["0.44 (×2): empty", "0.51: empty", "0.58 (×3): empty", "0.61: empty", "0.66: empty", "1.02 (×2): empty"]}, "charge_correction_eV": 0.66, "nearest_atoms": ["Te -1.70 -0.99 1.48", "Te -1.70 -0.99 -1.49", "Te 0.01 1.96 1.51", "Te 0.01 1.97 -1.51", "Te 1.71 -0.98 1.51", "Te 1.71 -0.98 -1.51", "Mo -1.86 3.21 0.00", "Mo 1.85 -3.22 0.00", "Mo 3.72 0.01 0.00", "Mo 1.87 3.22 0.00", "Mo -3.73 0.01 0.00", "Mo -1.85 -3.24 0.00"], "next_states_found": [{"higher_by_eV": {"HSE06": 0.03}, "net_spin_μB": 1, "structure": "A site of Mo is empty, and around it Te–Te is 2.97, 3.01 (×2) and 3.40 (×6) Å, against 3.51 and 3.57 Å in the perfect sheet. Of the host's atoms, these have drawn together: Te–Te from 3.57 to 2.97 Å, Te–Te from 3.57 to 3.01 Å and Te–Te from 3.57 to 3.02 Å. Its moments are opposed (a broken-symmetry state), so this isn't a true gap between multiplets."}, {"higher_by_eV": {"HSE06": 0.15}, "net_spin_μB": 1, "structure": "A site of Mo is empty, and around it Te–Te is 3.06 (×2), 3.36, 3.38 (×2) and 3.54 (×4) Å, against 3.51 and 3.57 Å in the perfect sheet. Of the host's atoms, these have drawn together: Te–Te from 3.51 to 3.06 Å (×2). Its moments are opposed (a broken-symmetry state), so this isn't a true gap between multiplets."}]}, {"charge": 0, "method": "HSE06", "net_spin_μB": 2, "structure": "A site of Mo is empty, and around it Te–Te is 2.84, 3.08, 3.15, 3.37 (×2), 3.43 (×2) and 3.46 (×2) Å, against 3.51 and 3.57 Å in the perfect sheet. Of the host's atoms, these have drawn together: Te–Te from 3.57 to 2.84 Å, Te–Te from 3.57 to 3.08 Å and Te–Te from 3.57 to 3.15 Å.", "largest_moments_μB": ["Mo 0.80", "Mo -0.71", "Mo 0.69", "Mo 0.63", "Mo 0.56", "Mo -0.16", "Mo -0.15"], "one_electron_levels_in_the_gap_eV": {"HSE06": ["0.01: up, filled, 72% on Mo, 28% on Te", "0.13: up, filled, 70% on Mo, 30% on Te", "1.00: up, empty, 87% on Te, 13% on Mo", "1.16: up, empty, 61% on Mo, 39% on Te", "1.23: up, empty, 87% on Te, 13% on Mo", "1.35: up, empty, 62% on Mo, 38% on Te", "0.15: down, filled, 68% on Mo, 32% on Te", "0.92: down, empty, 69% on Mo, 31% on Te", "0.98: down, empty, 88% on Te, 12% on Mo", "1.26 (×2): down, empty, 60% on Te, 40% on Mo"], "r²SCAN+rVV10 with spin–orbit coupling": ["0.06 (×2): filled", "0.51: empty", "0.61 (×3): empty", "0.67: empty", "0.72: empty", "0.76: empty"]}, "nearest_atoms": ["Te -1.71 -1.01 1.42", "Te -1.71 -1.01 -1.42", "Te 0.04 1.96 -1.54", "Te 0.04 1.97 1.54", "Te 1.72 -0.95 1.57", "Te 1.72 -0.95 -1.57", "Mo -1.79 3.19 0.00", "Mo 1.92 -3.13 0.00", "Mo 3.69 0.02 0.00", "Mo 1.88 3.21 0.00", "Mo -3.78 -0.02 0.00", "Mo -1.96 -3.29 0.00"], "next_states_found": [{"higher_by_eV": {"HSE06": 0.02}, "net_spin_μB": 0, "structure": "A site of Mo is empty, and around it Te–Te is 2.76, 3.18 (×2), 3.39 (×2) and 3.46 (×4) Å, against 3.51 and 3.57 Å in the perfect sheet. Of the host's atoms, these have drawn together: Te–Te from 3.57 to 2.76 Å. Its moments are opposed (a broken-symmetry state), so this isn't a true gap between multiplets."}, {"higher_by_eV": {"HSE06": 0.04}, "net_spin_μB": 4, "structure": "A site of Mo is empty, and around it Te–Te is 3.23 (×4), 3.35 and 3.54 (×4) Å, against 3.51 and 3.57 Å in the perfect sheet."}]}, {"charge": -1, "method": "HSE06", "net_spin_μB": 1, "structure": "A site of Mo is empty, and around it Te–Te is 2.79, 3.12 (×2), 3.32 (×2) and 3.42 (×4) Å, against 3.51 and 3.57 Å in the perfect sheet. Of the host's atoms, these have drawn together: Te–Te from 3.57 to 2.79 Å and Te–Te from 3.57 to 3.12 Å (×2).", "largest_moments_μB": ["Mo 0.78", "Mo 0.78", "Mo -0.74", "Mo -0.74", "Mo 0.59", "Mo 0.58", "Mo -0.16"], "one_electron_levels_in_the_gap_eV": {"HSE06": ["0.06: up, filled, 71% on Mo, 29% on Te", "0.14: up, filled, 71% on Mo, 29% on Te", "0.18: up, filled, 66% on Mo, 34% on Te", "1.15: up, empty, 87% on Te, 13% on Mo", "1.32: up, empty, 56% on Mo, 44% on Te", "1.44: up, empty, 86% on Te, 14% on Mo", "0.10: down, filled, 70% on Mo, 30% on Te", "0.22: down, filled, 65% on Mo, 35% on Te", "1.10: down, empty, 87% on Te, 13% on Mo", "1.34: down, empty, 68% on Mo, 32% on Te", "1.38: down, empty, 86% on Te, 14% on Mo"], "r²SCAN+rVV10 with spin–orbit coupling": ["0.02: filled", "0.15 (×2): filled", "0.20: filled", "0.23: filled", "0.69 (×2): empty", "0.75: empty", "0.85 (×2): empty", "0.92: empty"]}, "charge_correction_eV": 0.62, "nearest_atoms": ["Te 0.00 1.96 1.39", "Te 0.00 1.96 -1.39", "Te 1.66 -1.03 -1.56", "Te -1.66 -1.03 1.56", "Te -1.66 -1.03 -1.56", "Te 1.66 -1.03 1.56", "Mo 3.64 -0.03 0.00", "Mo -3.64 -0.03 0.00", "Mo 1.95 -3.21 0.00", "Mo -1.96 -3.21 0.00", "Mo 1.90 3.30 0.00", "Mo -1.90 3.30 0.00"], "next_states_found": [{"higher_by_eV": {"HSE06": 0.06}, "net_spin_μB": 3, "structure": "A site of Mo is empty, and around it Te–Te is 3.20 (×2), 3.24 (×2), 3.34, 3.53 (×3) and 3.55 Å, against 3.51 and 3.57 Å in the perfect sheet. Its moments are opposed (a broken-symmetry state), so this isn't a true gap between multiplets."}, {"higher_by_eV": {"HSE06": 0.1}, "net_spin_μB": 1, "structure": "A site of Mo is empty, and around it Te–Te is 2.85, 3.35 (×2), 3.44 (×4) and 3.52 (×2) Å, against 3.51 and 3.57 Å in the perfect sheet. Of the host's atoms, these have drawn together: Te–Te from 3.57 to 2.85 Å. Its moments are opposed (a broken-symmetry state), so this isn't a true gap between multiplets."}]}, {"charge": -2, "method": "HSE06", "net_spin_μB": 2, "structure": "A site of Mo is empty, and around it Te–Te is 3.11, 3.21 (×2), 3.25, 3.54 (×3) and 3.65 (×2) Å, against 3.51 and 3.57 Å in the perfect sheet. Of the host's atoms, these have drawn together: Te–Te from 3.51 to 3.11 Å.", "largest_moments_μB": ["Mo 0.81", "Mo 0.81", "Mo 0.69", "Mo 0.69", "Mo -0.57", "Mo -0.57", "Te 0.33"], "one_electron_levels_in_the_gap_eV": {"HSE06": ["0.09: up, filled, 59% on Mo, 41% on Te", "0.15 (×2): up, filled, 69% on Mo, 31% on Te", "0.49: up, filled, 81% on Te, 19% on Mo", "1.35: up, empty, 84% on Te, 16% on Mo", "0.37: down, filled, 63% on Mo, 37% on Te", "0.58: down, filled, 76% on Te, 24% on Mo", "1.22: down, empty, 55% on Mo, 45% on Te", "1.29: down, empty, 87% on Te, 13% on Mo", "1.48: down, empty, 59% on Mo, 41% on Te"], "r²SCAN+rVV10 with spin–orbit coupling": ["0.10: filled", "0.19: filled", "0.24: filled", "0.31: filled", "0.38: filled", "0.46: filled", "0.79: empty", "0.91 (×2): empty", "0.94: empty"]}, "charge_correction_eV": 2.62, "nearest_atoms": ["Te -1.55 -1.01 1.53", "Te 1.55 -1.01 1.53", "Te 1.63 -1.08 -1.67", "Te -1.63 -1.08 -1.68", "Te 0.00 2.06 -1.60", "Te 0.00 2.27 1.94", "Mo 3.56 -0.05 -0.02", "Mo -3.56 -0.05 -0.02", "Mo 1.74 3.21 0.03", "Mo -1.75 3.21 0.03", "Mo 1.96 -3.20 -0.03", "Mo -1.96 -3.20 -0.03"], "next_states_found": [{"higher_by_eV": {"HSE06": 0.02}, "net_spin_μB": 0, "structure": "A site of Mo is empty, and around it Te–Te is 3.23, 3.29 (×4), 3.44 (×2) and 3.70 (×2) Å, against 3.51 and 3.57 Å in the perfect sheet. Its moments are opposed (a broken-symmetry state), so this isn't a true gap between multiplets."}, {"higher_by_eV": {"HSE06": 0.05}, "net_spin_μB": 4, "structure": "A site of Mo is empty, and around it Te–Te is 3.37 (×3), 3.47 (×2) and 3.52 (×4) Å, against 3.51 and 3.57 Å in the perfect sheet. Its moments are opposed (a broken-symmetry state), so this isn't a true gap between multiplets."}]}], "lowest_neutral_shapes_of_the_search": [{"method": "r²SCAN+rVV10, roughly, in the small cell", "above_the_lowest_eV": 0.0, "net_spin_μB": 2, "structure": "A site of Mo is empty, and around it Te–Te is 3.10 (×2), 3.34 (×2), 3.40, 3.53 (×3) and 3.54 Å, against 3.54 and 3.59 Å in the perfect sheet. Of the host's atoms, these have drawn together: Te–Te from 3.54 to 3.10 Å (×2)."}, {"method": "r²SCAN+rVV10, roughly, in the small cell", "above_the_lowest_eV": 0.12, "net_spin_μB": 2, "structure": "A site of Mo is empty, and around it Te–Te is 2.97, 3.11 (×2), 3.34 (×2) and 3.45 (×4) Å, against 3.54 and 3.59 Å in the perfect sheet. Of the host's atoms, these have drawn together: Te–Te from 3.59 to 2.97 Å and Te–Te from 3.59 to 3.11 Å (×2)."}, {"method": "r²SCAN+rVV10, roughly, in the small cell", "above_the_lowest_eV": 0.65, "net_spin_μB": 6, "structure": "A site of Mo is empty, and around it Te–Te is 3.22, 3.25 (×2), 3.56 (×2) and 3.58 (×4) Å, against 3.54 and 3.59 Å in the perfect sheet."}, {"method": "r²SCAN+rVV10, roughly, in the small cell", "above_the_lowest_eV": 1.22, "net_spin_μB": 0, "structure": "One Mo lies 0.17 Å from the sheet's middle plane, in a hollow, with 7 Te at 2.60, 2.68, 2.76, 2.82, 2.87, 2.89 and 3.21 Å and 2 Mo at 2.87 and 3.50 Å. A site of Mo is empty, and around it Te–Te is 3.17, 3.28, 3.38, 3.40, 3.44, 3.65, 3.81, 3.97 and 4.16 Å, against 3.54 and 3.59 Å in the perfect sheet. A site of Mo is empty, and around it Te–Te is 3.04, 3.34 (×2), 3.42, 3.44, 3.55, 3.79, 4.01 and 4.16 Å, against 3.54 and 3.59 Å in the perfect sheet. Those two sites are 3.54 Å apart, in one plane of atoms. Of the host's atoms, these have drawn together: Te–Te from 3.54 to 3.04 Å."}], "run_times": ["r²SCAN+rVV10 single point in our DFT code (36 atoms): 14 s on 4 vCPUs (AMD EPYC).", "r²SCAN+rVV10 rough relaxations of the search, up to eight in turn, in our DFT code, 28 runs (35 atoms): 27 to 955 s each on 4 vCPUs (AMD EPYC).", "relaxations with a learned potential, and not DFT (35 atoms): 4 s on one shared H100.", "relaxations with the learned potential PET-MAD, and not DFT (35 atoms): 31 s on 16 vCPUs (Intel Xeon).", "r²SCAN+rVV10 single point in our DFT code, 6 runs (107 to 108 atoms): 43 to 118 s each on 16 vCPUs (AMD EPYC).", "r²SCAN+rVV10 relaxation in our DFT code, 21 runs (107 atoms): 109 to 507 s each on 16 vCPUs (AMD EPYC).", "HSE06 single point in our DFT code (108 atoms): 14 s on one H100.", "HSE06 relaxation in our DFT code, 16 runs (107 atoms): 336 to 1,226 s each on 16 vCPUs (AMD EPYC).", "HSE06 relaxation in our DFT code (107 atoms): 31 s on one H100.", "HSE06 relaxation in our DFT code, 4 runs (107 atoms): 17 to 69 s each on one H200.", "HSE06 search for a lower electronic state in our DFT code, 4 runs (107 atoms): 46 to 57 s each on one H200.", "r²SCAN+rVV10 search for a lower electronic state in our DFT code, 7 runs (107 atoms): 274 to 789 s each on 16 vCPUs (AMD EPYC).", "screened hybrid single point in our DFT code (108 atoms): 31 s on one H200.", "screened hybrid single point with a search for a lower electronic state in our DFT code, 4 runs (107 atoms): 133 to 160 s each on one H200.", "rev-vdW-DF2 single point in our DFT code (108 atoms): 26 s on 16 vCPUs (AMD EPYC).", "rev-vdW-DF2 relaxation with a search for a lower electronic state in our DFT code, 4 runs (107 atoms): 179 to 412 s each on 16 vCPUs (AMD EPYC).", "r²SCAN+rVV10 spin–orbit single point in our DFT code (108 atoms): 15 s on one H200.", "r²SCAN+rVV10 spin–orbit single point with a search for a lower electronic state in our DFT code (107 atoms): 67 s on one H100.", "HSE06 search for a lower electronic state in our DFT code, 3 runs (107 atoms): 1,282 to 2,293 s each on 32 vCPUs (Intel Xeon).", "r²SCAN+rVV10 spin–orbit single point with a search for a lower electronic state in our DFT code, 3 runs (107 atoms): 52 to 65 s each on one H200."]}